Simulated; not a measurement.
{"formula": "KPtF6", "space_group": "R-3m", "property": "relaxed structure and formation energy", "method": {"name": "r²SCAN", "program": "our DFT code", "known_error": "On oxides and halides in our tests, it missed measured formation enthalpies by 0.07 eV per atom and volumes by 1% on average. Its competing phases and elements may have used any of our builds. Put on one zero, their energies agreed within 0.13 meV per atom in nine of ten, but about one magnetic run in fifty ended in another state."}, "notes": ["A learned potential took the relaxation's first steps, and DFT finished it. No distortion of lower symmetry was looked for, except any that an order of spins or orbitals brings, so the crystal may be unstable against one.", "The values with spin–orbit coupling rest on a further run, with no atom moved and the spins started along c. All the others leave it out. In our tests on six compounds, our DFT code and VASP differed by 0.01 eV per atom on average in the coupling's effect on the formation energy.", "The hull is built from a list of measured and predicted phases of these elements, in the same method. Most of those were relaxed by a learned potential and then loosely by DFT, which in a few left the potential's cell as it was.", "In our tests the cohesive energies of 22 transition metals missed by 0.4 eV per atom on average, and a compound carries its elements' errors in proportion.", "The states at the Fermi level are averaged over about 0.1 eV.", "The formation energy is relative to bcc K, fcc Pt and F₂ molecules.", "Its two gaps alone don't show whether spin–orbit coupling has inverted the bands.", "Without a U, r²SCAN can turn an insulating oxide or halide with moments into a metal.", "The magnetic orders were compared without spin–orbit coupling, which is strong on Pt, and can change which is lowest.", "r²SCAN can give a metal moments that are too large, or that the real one lacks, and can choose the wrong order."], "caution": "Some of these results are doubtful; see the notes after them.", "values": {"formation_energy_eV_per_atom": -1.928, "energy_above_hull_meV_per_atom": 0, "cohesive_energy_eV_per_atom": 3.4, "band_gap_eV": 0.0, "states_at_fermi_level_per_eV_per_atom": 0.62, "unenhanced_sommerfeld_coefficient_mJ_per_K2_per_mol_of_atoms": 1.47, "density_g_per_cm3": 4.88, "volume_Å3_per_atom": 14.82, "magnetic_order": "ferromagnetic", "kind_of_order_is_decided_in_this_method": true, "net_moment_μB_per_formula_unit": 1.0, "formation_energy_with_spin_orbit_eV_per_atom": -1.972, "band_gap_with_spin_orbit_eV": 0.25, "dimensions_of_bonding": 3, "is_polar": false, "nearest_neighbours_Å": {"Pt–F": 1.9, "K–F": 2.81}, "neighbours": {"K": "12 F (6 at 2.81 and 6 at 2.94 Å)", "Pt": "6 F at 1.90 Å [PtF₆ octahedron]", "F": "1 Pt at 1.90 Å and 2 K at 2.81 and 2.94 Å"}, "shortest_distances_of_other_pairs_Å": {"K–Pt": 3.64}, "lowest_mixture_of_other_formulas": [{"formula": "K2PtF6", "space_group": "P-3m1", "share_of_atoms": 0.562, "formation_energy_eV_per_atom": -2.384, "structure_is_from": "the Materials Project"}, {"formula": "PtF6", "space_group": "Pnma", "share_of_atoms": 0.438, "formation_energy_eV_per_atom": -1.229, "structure_is_from": "the Materials Project"}], "energy_above_that_mixture_meV_per_atom": -50}, "structure": {"cell": {"a": 7.511, "c": 7.281}, "sites": [["K", "3a", 0, 0, 0], ["Pt", "3b", 0, 0, 0.5], ["F", "18h", 0.1175, 0.8825, 0.6544]], "relaxed_in": "r²SCAN", "before_relaxation": {"source": "a calculated one, made by putting other elements into a structure from the Materials Project or the Crystallography Open Database and relaxing it with the learned potential PET-OMat", "space_group": "R-3m", "cell": {"a": 7.767, "c": 7.506}, "sites": [["K", "3a", 0, 0, 0], ["Pt", "3b", 0, 0, 0.5], ["F", "18h", 0.115, 0.885, 0.6527]]}}, "notes_on_the_results": {"notes": ["Another structure of this formula, one from our own calculations in space group R-3, is level with the crystal, and has nearly the same volume.", "The Pt ions lie on a symmetry axis and, by a rough count from the net moment, may have their d level partly filled. Uniform strains that split it led to no clearly lower state, but no run started from a Jahn–Teller distortion that alternates from ion to ion. So r²SCAN could have missed a gap that needs such a distortion, or an order of the orbitals or charges."]}, "run_times": {"relaxation_and_ground_state": ["The learned potential PET-MAD, first guess at the structure, which DFT may not use (8 atoms): 12 s on 4 vCPUs (AMD EPYC).", "Our DFT code, r²SCAN single point, 7 runs (8 atoms): from 7 s (5×5×5 k-mesh, spin-polarised, light settings) to 14 s (192 k-points, spin-polarised, light settings) on 4 vCPUs (Intel Xeon), summing to 77 s.", "Our DFT code, r²SCAN single point, 8 runs (spin-polarised): from 9 s (16 atoms, 80 k-points, light settings) to 70 s (32 atoms, 256 k-points) on 16 vCPUs (Intel Xeon), summing to 3.3 min.", "Our DFT code, r²SCAN relaxation, 3 runs (spin-polarised): from 10 s (8 atoms, 320 k-points, 6 steps) to 60 s (16 atoms, 180 k-points, 8 steps) on 16 vCPUs (Intel Xeon), summing to 1.8 min.", "Our DFT code, r²SCAN single point (16 atoms, 80 k-points, spin-polarised, light settings): 32 s on 4 vCPUs (Intel Xeon).", "Our DFT code, r²SCAN single point with band energies, 2 runs (8 atoms, 1,024 k-points, spin-polarised): 8 s (bands at 21 k-points) and 16 s (bands at 226 k-points) on 16 vCPUs (Intel Xeon).", "Our DFT code, r²SCAN single point with density of states (8 atoms, 160 k-points, 1,280-point k-mesh for the density of states, spin-polarised): 5 s on 16 vCPUs (AMD EPYC).", "Our DFT code, r²SCAN+SOC single point with density of states (8 atoms, 160 k-points, 1,280-point k-mesh for the density of states): 41 s on 16 vCPUs (Intel Xeon).", "Our DFT code, r²SCAN+SOC single point with band energies, 2 runs (8 atoms, 160 k-points): 5 s (bands at 14 k-points) and 8 s (with a search for the band edges over many further k-points) on 16 vCPUs.", "Together these used 1.9 vCPU-hours."]}}